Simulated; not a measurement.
{"formula": "Al2.5In1.5C3", "space_group": "R-3m", "property": "random alloy", "of": {"alloy": "(Al1-xInx)4C3", "x": 0.375}, "method": {"name": "r²SCAN on a special quasirandom cell of 126 atoms, at 0 K and without the entropy of mixing; the gap is HSE06's without spin–orbit coupling, self-consistent on one k-point, plus what a dense mesh adds in the end members, and with degenerate band edges averaged", "program": "The DFT code, and icet 4.0 for the arrangement", "known_error": "In our tests on 150 semiconductors to which it gave 1 to 4 eV, HSE06 missed the measured gap by 0.3 eV on average, and was up to about 1 eV too narrow in ionic ones."}, "notes": ["The distances are means over each shared site's 3 or 4 nearest atoms.", "In is spread evenly over 2 kinds of site, though real atoms may prefer one.", "Coordinates of k are in the reciprocal axes of the conventional cell."], "values": {"band_gap_eV": 1.74, "band_gap_with_spin_orbit_eV": 1.74, "gap_type": "indirect", "valence_top_at": "Γ", "conduction_bottom_at": "zone-boundary point k = (0, 0.5, 1)", "least_direct_gap_eV": 1.92, "gaps_to_the_conduction_edge_at_other_points_eV": {"zone-boundary point k = (0.5, 0, 0.5)": 1.78}, "bowing_at_this_x_eV": null, "end_members_gaps_in_this_structure_eV": {"Al4C3": 2.15}, "mixing_energy_meV_per_atom": 83.7, "interaction_parameter_eV_per_shared_site": 0.625, "formation_energy_eV_per_atom": 0.279, "density_g_per_cm3": 4.85, "volume_Å3_per_atom": 13.49, "volume_above_vegards_law_percent": 1.0, "mean_nearest_neighbour_distances_Å": {"Al–C": 2.09, "In–C": 2.27}}, "structure": {"cell": {"a": 3.501, "c": 26.684}, "sites": [[{"Al": 0.625, "In": 0.375}, "6c", 0, 0, 0.128], [{"Al": 0.625, "In": 0.375}, "6c", 0, 0, 0.2938], ["C", "3a", 0, 0, 0], ["C", "6c", 0, 0, 0.2181]], "relaxed_in": "r²SCAN", "starting_structure": "one between the relaxed Al4C3 and In4C3, both begun in the structure of Al4C3, which is a measured one from the Crystallography Open Database"}, "ground_state": {"method": "r²SCAN", "program": "dft", "energy_above_hull_meV_per_atom": 416}, "notes_on_the_results": {"notes": ["The bowing has no value, since In4C3 has no gap in this structure.", "Among measured and predicted phases the hull is of Al4C3 (R-3m), In and C, and lies 332 meV per atom below the end members in this structure, from which the mixing energy is taken.", "The structure is the supercell's average, in Al4C3's symmetry, and the atoms lie up to 0.65 Å from its sites. A learned potential took the relaxation's first steps, and DFT finished it.", "The formation energy is relative to fcc Al, tetragonal In and graphite."]}, "run_times": {"this_property": ["r²SCAN single point, 2 runs (7 atoms): 3 s (121 k-points, spin-polarised) and 3 s (578 k-points) on 4 vCPUs (AMD EPYC).", "r²SCAN relaxation (7 atoms, 121 k-points, 5 steps): 3 s on 4 vCPUs (AMD EPYC).", "r²SCAN single point with band energies, 2 runs (7 atoms, 121 k-points): 3 s (bands at 95 k-points) and 9 s (bands at 22 k-points) on 4 vCPUs.", "The learned potential PET-MAD, first guess at the structure, which DFT may not use (7 atoms): 16 s on 4 vCPUs (AMD EPYC).", "r²SCAN single point, 6 runs (7 atoms): from 5 s (338 k-points, light settings) to 12 s (784 k-points) on 4 vCPUs (AMD EPYC), summing to 47 s.", "r²SCAN relaxation, 2 runs: 7 s (7 atoms, 432 k-points, 5 steps) and 1.9 min (126 atoms, 2×2×2 k-mesh, 8 steps) on 16 vCPUs (AMD EPYC).", "r²SCAN single point with band energies, 3 runs (7 atoms): from 4 s (18 k-points, bands at 4 k-points) to 15 s (432 k-points, bands at 208 k-points) on 4 vCPUs (AMD EPYC), summing to 28 s.", "r²SCAN single point with band energies, 2 runs: 9 s (7 atoms, 432 k-points, bands at 713 k-points) and 25 s (126 atoms, 1 k-point, bands at 8 k-points) on 16 vCPUs (AMD EPYC).", "The learned potential PET-MAD, relaxations of the shaken end members, with the choice of their supercell (126 atoms): 67 s on 4 vCPUs (AMD EPYC).", "HSE06 single point with band energies, 3 runs (7 atoms, bands at 4 k-points): from 9 s (121 k-points) to 22 s (128 k-points) on 16 vCPUs (AMD EPYC), summing to 41 s.", "icet and the learned potential PET-MAD, search for a special quasirandom structure, and its relaxation to start DFT from (126 atoms): 2.5 min on 4 vCPUs (AMD EPYC).", "r²SCAN+SOC single point with band energies (7 atoms, 18 k-points, bands at 4 k-points): 6 s on 4 vCPUs (AMD EPYC).", "r²SCAN+SOC single point with band energies (126 atoms, 1 k-point, bands at 2 k-points): 59 s on 16 vCPUs (AMD EPYC).", "HSE06 single point with unfolded bands (126 atoms, 1 k-point, bands at 4 k-points): 18 min on 16 vCPUs (AMD EPYC).", "Together these used 6.2 vCPU-hours.", "Its runs, timed or not, include those on its pure end members."]}}